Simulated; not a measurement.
{"formula": "Ti2CrPtN", "space_group": "P4/mmm", "property": "plasma frequency and Fermi velocity", "method": {"name": "r²SCAN", "program": "The DFT code and BoltzTraP2 26.3.1", "known_error": "In our tests on 28 metals, its plasma frequencies missed the measured ones by 13% in the median and were mostly too high, most of all in the magnets Fe and FeSn, at 1.7 and 2.6 times the measured."}, "notes": ["BoltzTraP2 interpolated the bands from 625 irreducible k-points. The sums over the Fermi surface are at 300 K, without spin–orbit coupling, averaged over magnetic domains. The plasma frequency is Drude's, unscreened. All electrons are taken to have one mean free path λ, which isn't calculated. Correlations that make electrons heavier are left out.", "These are the figures of the magnetic order that is given, and can change much with that order.", "The remaining notes are on the crystal's structure and ground state.", "r²SCAN can give a metal moments that are too large, or that the real one lacks, and can choose the wrong order.", "r²SCAN puts the magnetic metals Cr, Fe and Co too low in energy beside many of their compounds, so this crystal's energy above the hull may be too high."], "caution": "The crystal's structure or ground state is in some doubt; see the notes after the results.", "structure": {"cell": {"a": 4.088, "c": 3.918}, "sites": [["Ti", "2e", 0, 0.5, 0.5], ["Cr", "1a", 0, 0, 0], ["Pt", "1c", 0.5, 0.5, 0], ["N", "1b", 0, 0, 0.5]], "relaxed_in": "r²SCAN", "starting_structure": "a calculated one from the Alexandria database"}, "values": {"plasma_frequency_eV": 3.22, "rms_fermi_velocity_1e5_m_per_s": 3.24, "resistivity_times_mean_free_path_1e-16_ohm_m2": 16.7, "lowest_plasma_frequency_eV": 3.03, "highest_plasma_frequency_eV": 3.57, "resistivity_times_mean_free_path_along_best_axis_1e-16_ohm_m2": 14.0, "resistivity_times_mean_free_path_along_worst_axis_1e-16_ohm_m2": 18.5}, "ground_state": {"method": "r²SCAN", "program": "dft", "energy_above_hull_meV_per_atom": 61, "magnetic_order": "antiferromagnetic"}, "notes_on_the_results": {"notes": ["The plasma frequency is 3.03 eV in the ab plane and 3.57 along c, with a root mean square of 3.22. On their own k-mesh, these sums have 0.50 states per eV and atom at the Fermi level.", "The resistivity times λ is 18.5 × 10⁻¹⁶ Ω m² in the ab plane and 14.0 along c, with a harmonic mean of 16.7.", "The remaining notes are on the crystal's structure and ground state.", "In its magnetic order, a distortion strains the crystal by up to 0.4%, which is averaged out in the structure that is given."]}, "run_times": {"this_property": ["r²SCAN single point with band energies, 5 runs (10 atoms, 700 k-points, spin-polarised): from 13 s (bands at 97 k-points) to 26 s (bands at 625 k-points) on 16 vCPUs (AMD EPYC), summing to 1.8 min.", "BoltzTraP2, band interpolation and Boltzmann transport, 3 runs (10 atoms, 10 bands): from 4 s (97 irreducible k-points) to 6 s (625 irreducible k-points) on 4 vCPUs (AMD EPYC), summing to 15 s.", "Together these used 29 vCPU-minutes."]}}